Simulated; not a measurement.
{"material": "amorphous Si₇₄Al₁₈Y₈ oxide", "family": "silicate glasses and oxynitrides", "design": {"base": "Si", "second": "Y", "second_percent": 8, "third": "Al", "third_percent": 18, "fourth": null, "fourth_percent": 0, "nitrogen": 0}, "nominal_atomic_percent": {"Al": 6.27, "O": 65.16, "Si": 25.78, "Y": 2.79}, "method": "One cell of this glass, which learned potentials quenched from the melt and DFT then relaxed. One cell's values scatter about the glass's. Springs kept the hot anions from pairing. So fast a quench leaves more disorder than a real glass has, and the composition may really crystallise or unmix. VASP then calculated the cells in r²SCAN+rVV10 at one k-point, without spin. A cell counts as relaxed if no force is over 0.15 eV/Å. A learned potential proposes how the ions follow a strain or a field, and directions in which it slides are pinned. That can leave one cell's modulus a fifth too high. The moduli are Voigt's averages, an upper bound. Neighbours are counted within 1.32 times the cation's usual distance to its three nearest anions, and their means are over the cations. The mean bond length averages each kind of bond's median. The formation energy is from the elements' crystals and molecules, whose runs had their own cutoff and k-meshes, with no correction. The electrons' responses are plain r²SCAN's. The spectrum is of independent electrons on a finer mesh, with the empty bands raised by HSE06's shift. Tauc's line is fitted where α is 30,000 to 200,000 per cm, and no gap is given where it ends well below the cells' lowest transitions. The index is at 633 nm, from ε∞ in a finite field, with that spectrum's dispersion.", "check_against_measurements": {"summary": "Against measurements on dense films and bulk glasses of oxides and oxynitrides, this method's mean error, and its root-mean-square error in a change, were: density 1% low and 5% (45 cases); Young's modulus 18% low and 21% (29 cases); index 1% high and 3% (34 cases); dielectric constant κ 3% low and 37% (76 cases); Tauc gap 13% low and 23% (31 cases, and 1 with no value). Over amorphous materials of all sorts, they were 1% high and 2% for 50 bond lengths, and 1% high and 13% for 53 coordination numbers. No formation energy or thermal conductivity was compared.", "properties": {"density": {"bar": "met", "least_change_taken_as_resolved": "12%"}, "Young's modulus": {"bar": "missed, with an error in a change of 21% (23% among films), against a bar of 11% and 64% for predicting no change", "least_change_taken_as_resolved": "26%"}, "refractive index": {"bar": "missed, with an error in a change of 4.1% among films, against a bar of 3.5% and 19% for predicting no change", "least_change_taken_as_resolved": "7%"}, "dielectric constant κ": {"bar": "missed, with an error in a change of 37% (45% among films), against a bar of 15% and 90% for predicting no change", "least_change_taken_as_resolved": "57%"}, "Tauc gap": {"bar": "missed, with an error in a change of 23%, against a bar of 9% and 39% for predicting no change", "least_change_taken_as_resolved": "26%"}, "mean bond length": {"bar": "missed, with an error in a change of 2.7% among films, against a bar of 2% and 22% for predicting no change", "least_change_taken_as_resolved": "4%"}, "mean coordination number": {"bar": "missed, with an error in a change of 13% (15% among films), against a bar of 10% and 69% for predicting no change", "least_change_taken_as_resolved": "17%"}}}, "atoms_in_the_cell": {"Al": 7, "O": 67, "Si": 26, "Y": 3}, "density_g_per_cm3": 2.482, "youngs_modulus_gpa": 65.924, "mean_coordination": 4.167, "mean_bond_length_angstrom": 1.729, "formation_energy_ev_per_atom": -3.091, "bulk_modulus_gpa": 49.765, "shear_modulus_gpa": 25.767, "failures": [], "structure_from_the_learned_potential": {"cubic_cell_side_angstrom": 11.514, "positions_angstrom": {"Al": [[1.877, 0.555, 4.515], [10.468, 0.1, 6.205], [4.354, 8.684, 7.23], [6.874, 7.463, 4.989], [1.61, 0.212, 1.451], [9.739, 4.763, 9.389], [10.626, 9.935, 0.065]], "O": [[5.876, 2.782, 0.104], [11.013, 9.83, 9.905], [4.555, 4.391, 2.688], [3.679, 0.739, 10.659], [10.396, 7.655, 6.465], [1.364, 1.105, 0.011], [8.082, 10.909, 2.917], [1.713, 11.13, 9.312], [7.414, 7.342, 10.418], [7.639, 9.824, 9.722], [9.349, 10.912, 0.626], [2.995, 10.826, 2.046], [4.008, 4.69, 11.392], [2.267, 4.73, 8.82], [2.037, 10.361, 4.434], [8.169, 6.545, 5.784], [10.08, 1.067, 2.666], [5.702, 2.036, 2.647], [9.304, 10.813, 5.272], [11.426, 5.881, 4.03], [1.844, 6.236, 10.963], [2.031, 4.413, 3.364], [10.948, 8.273, 0.855], [5.625, 8.293, 8.783], [7.158, 11.113, 7.477], [0.104, 0.848, 4.999], [5.664, 0.213, 0.75], [2.943, 8.127, 6.115], [3.575, 6.248, 4.315], [10.801, 8.969, 3.42], [6.331, 4.917, 10.126], [0.364, 10.441, 1.322], [9.328, 5.769, 8.085], [11.474, 10.552, 7.366], [9.759, 1.37, 7.104], [6.592, 11.066, 5.005], [9.586, 3.126, 9.109], [3.258, 8.594, 8.663], [3.479, 3.219, 6.993], [8.851, 5.273, 10.888], [6.797, 5.816, 1.005], [4.21, 7.265, 10.903], [7.879, 8.804, 4.521], [1.729, 8.553, 2.497], [3.138, 1.517, 5.073], [6.518, 6.68, 3.503], [5.302, 1.295, 6.594], [7.896, 1.486, 1.283], [5.306, 7.72, 5.818], [4.752, 10.276, 6.792], [8.092, 8.055, 7.871], [1.215, 1.186, 2.9], [3.124, 6.292, 1.71], [11.033, 0.914, 9.287], [11.239, 3.205, 3.861], [0.91, 6.952, 8.524], [4.517, 3.265, 9.331], [4.02, 8.799, 3.697], [4.604, 9.784, 10.774], [8.483, 0.808, 9.404], [7.105, 4.199, 3.131], [5.938, 0.274, 9.655], [2.136, 2.187, 9.116], [8.942, 6.143, 2.42], [5.192, 3.27, 4.936], [0.059, 4.624, 1.682], [11.306, 5.181, 10.079]], "Si": [[4.973, 11.359, 10.86], [4.266, 2.315, 5.885], [2.176, 0.949, 10.149], [6.292, 1.642, 1.194], [8.862, 0.308, 1.849], [3.917, 7.692, 4.872], [3.301, 5.327, 3.009], [5.667, 3.468, 3.402], [9.048, 6.968, 7.106], [0.408, 4.578, 3.247], [1.217, 5.755, 9.522], [0.216, 8.99, 2.153], [7.337, 11.288, 9.06], [0.13, 10.98, 8.967], [7.364, 5.715, 2.539], [2.758, 9.669, 3.146], [7.252, 8.363, 9.19], [5.194, 3.874, 10.651], [7.323, 5.83, 11.004], [5.912, 11.319, 6.45], [3.313, 6.119, 0.125], [9.689, 1.624, 8.679], [3.098, 3.358, 8.554], [7.989, 10.426, 4.459], [4.314, 8.492, 9.873], [11.263, 1.645, 3.552]], "Y": [[10.546, 6.027, 0.656], [9.836, 7.261, 4.234], [0.896, 8.375, 7.08]]}}, "structure_relaxed_by_dft": {"cubic_cell_side_angstrom": 11.473, "positions_angstrom": {"Al": [[1.858, 0.56, 4.521], [10.407, 0.12, 6.201], [4.342, 8.65, 7.21], [6.853, 7.421, 4.991], [1.598, 0.223, 1.453], [9.726, 4.787, 9.435], [10.605, 9.841, 0.087]], "O": [[5.87, 2.762, 0.101], [10.984, 9.746, 9.88], [4.536, 4.352, 2.671], [3.638, 0.76, 10.668], [10.406, 7.565, 6.387], [1.311, 1.108, 0.018], [8.041, 10.86, 2.894], [1.691, 11.1, 9.277], [7.4, 7.329, 10.364], [7.656, 9.816, 9.691], [9.341, 10.847, 0.627], [2.992, 10.805, 2.048], [4.006, 4.658, 11.359], [2.264, 4.74, 8.823], [2.039, 10.328, 4.441], [8.159, 6.495, 5.757], [10.039, 1.063, 2.673], [5.69, 1.999, 2.644], [9.244, 10.802, 5.261], [11.333, 5.942, 3.342], [1.89, 6.286, 10.935], [2.018, 4.402, 3.298], [10.915, 8.202, 0.909], [5.633, 8.316, 8.739], [7.128, 11.051, 7.441], [0.091, 0.87, 5.008], [5.667, 0.191, 0.739], [2.927, 8.09, 6.094], [3.551, 6.212, 4.317], [10.794, 8.971, 3.465], [6.339, 4.893, 10.081], [0.385, 10.38, 1.329], [9.314, 5.763, 8.099], [11.4, 10.528, 7.349], [9.716, 1.39, 7.112], [6.538, 11.007, 4.975], [9.583, 3.153, 9.123], [3.251, 8.539, 8.638], [3.455, 3.243, 6.967], [8.832, 5.284, 10.93], [6.689, 5.827, 0.996], [4.296, 7.208, 10.845], [7.862, 8.753, 4.495], [1.755, 8.51, 2.528], [3.122, 1.519, 5.068], [6.407, 6.65, 3.522], [5.288, 1.304, 6.591], [7.89, 1.483, 1.266], [5.297, 7.694, 5.828], [4.694, 10.253, 6.767], [8.11, 8.051, 7.821], [1.205, 1.191, 2.909], [3.168, 6.305, 1.707], [10.935, 0.882, 9.314], [11.195, 3.233, 3.851], [0.897, 6.946, 8.5], [4.504, 3.245, 9.291], [4.042, 8.78, 3.703], [4.536, 9.746, 10.764], [8.371, 0.888, 9.381], [7.069, 4.18, 3.111], [5.855, 0.233, 9.585], [2.109, 2.188, 9.074], [8.816, 6.147, 2.423], [5.182, 3.261, 4.928], [0.097, 4.222, 1.443], [11.281, 5.213, 10.116]], "Si": [[4.923, 11.316, 10.83], [4.248, 2.32, 5.882], [2.14, 0.964, 10.125], [6.285, 1.622, 1.186], [8.842, 0.295, 1.834], [3.916, 7.657, 4.862], [3.304, 5.317, 2.987], [5.644, 3.432, 3.392], [9.047, 6.927, 7.075], [0.424, 4.459, 2.994], [1.217, 5.774, 9.528], [0.241, 8.942, 2.181], [7.288, 11.265, 9.024], [0.103, 10.931, 8.959], [7.251, 5.71, 2.53], [2.777, 9.646, 3.152], [7.262, 8.36, 9.144], [5.193, 3.854, 10.604], [7.297, 5.83, 10.979], [5.871, 11.278, 6.427], [3.356, 6.108, 0.121], [9.631, 1.65, 8.688], [3.077, 3.366, 8.532], [7.946, 10.383, 4.435], [4.32, 8.459, 9.84], [11.212, 1.657, 3.555]], "Y": [[10.534, 5.907, 0.842], [9.797, 7.247, 4.164], [0.911, 8.376, 7.079]]}}, "run_times": ["melt and quench on the learned potential PET-MAD-S 1.6 (with VASP's single points, to correct its pressure), 6 runs (98 to 103 atoms): 6,265 to 9,932 s each on 4 vCPUs (AMD EPYC).", "r²SCAN+rVV10 relaxation in VASP, 6 runs (98 to 103 atoms): 278 to 774 s each on 16 vCPUs (AMD EPYC, Intel Xeon).", "r²SCAN response to a field in VASP, 4 runs (98 to 103 atoms): 1,264 to 2,246 s each on 16 vCPUs (AMD EPYC).", "r²SCAN+rVV10 force constants in VASP, 4 runs (98 to 103 atoms): 539 to 786 s each on 16 vCPUs (AMD EPYC).", "r²SCAN+rVV10 elastic constants in VASP, 6 runs (98 to 103 atoms): 740 to 5,887 s each on 16 vCPUs (AMD EPYC, Intel Xeon).", "HSE06 levels in VASP, 4 runs (98 to 103 atoms): 130 to 358 s each on 16 vCPUs (AMD EPYC, Intel Xeon).", "r²SCAN optical spectrum in VASP, 4 runs (98 to 103 atoms): 445 to 711 s each on 16 vCPUs (AMD EPYC, Intel Xeon).", "r²SCAN response to a field in VASP (again, by damped steps, as the Born charges had missed their sum rule), 2 runs (98 to 103 atoms): 1,282 to 2,387 s each on 16 vCPUs (AMD EPYC, Intel Xeon)."]}